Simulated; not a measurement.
{"formula": "K3Nb2AsSe11", "space_group": "Cc", "property": "relaxed structure and ground state", "method": {"name": "MS2", "program": "VASP 6.6.1", "in_general": "The crystal is relaxed with density functional theory in VASP, a plane-wave PAW code, using MS2, a meta-GGA functional, with spin. DFT starts from a learned potential's guess (PET-MAD or PET-OMat) where that lies near the starting structure, and from the starting structure too where the guess goes far. A few collinear magnetic orders are tried wherever a moment survives, and the relaxation keeps the starting symmetry unless such an order lowers it. All this is at 0 K, for perfectly ordered crystals, without zero-point energy, spin–orbit coupling, a Hubbard U or long-range dispersion forces. VASP gives the energies, forces and stresses, and our own optimiser moves the atoms and the cell, with the stress corrected for the finite cutoff. In our tests, runs on one structure settled in states up to 0.17 eV per atom apart, and volumes were up to 8% too small."}, "values": {"volume_Å3_per_atom": 28.61, "density_g_per_cm3": 4.26, "formation_energy_eV_per_atom": -0.785, "band_gap_eV": 1.49, "least_direct_gap_eV": 1.54, "magnetic_order": "none"}, "structure": {"cell": {"a": 14.981, "b": 13.202, "c": 9.973, "beta": 99.53}, "sites": [["K", "4a", 0, 0.0695, 0], ["K", "4a", 0.1162, 0.4173, 0.7565], ["K", "4a", 0.2483, 0.071, 0.6595], ["Nb", "4a", 0.2006, 0.2269, 0.2713], ["Nb", "4a", 0.3867, 0.2953, 0.0876], ["As", "4a", 0.4645, 0.1559, 0.8161], ["Se", "4a", 0.039, 0.1677, 0.6716], ["Se", "4a", 0.0897, 0.3073, 0.0741], ["Se", "4a", 0.1181, 0.3468, 0.4255], ["Se", "4a", 0.1305, 0.0773, 0.3303], ["Se", "4a", 0.2083, 0.2038, 0.0129], ["Se", "4a", 0.2998, 0.4623, 0.0242], ["Se", "4a", 0.3064, 0.4042, 0.249], ["Se", "4a", 0.3302, 0.25, 0.4802], ["Se", "4a", 0.3701, 0.161, 0.2918], ["Se", "4a", 0.3971, 0.3175, 0.8286], ["Se", "4a", 0.3977, 0.1009, 0.0108]], "relaxed_in": "MS2", "starting_structure": "a measured one from the Crystallography Open Database", "before_relaxation": {"space_group": "Cc", "cell": {"a": 14.944, "b": 12.916, "c": 9.945, "beta": 100.48}, "sites": [["K", "4a", 0, 0.0692, 0], ["K", "4a", 0.1208, 0.4221, 0.7505], ["K", "4a", 0.2489, 0.078, 0.6702], ["Nb", "4a", 0.2021, 0.2239, 0.2709], ["Nb", "4a", 0.3884, 0.2899, 0.0876], ["As", "4a", 0.4673, 0.15, 0.8173], ["Se", "4a", 0.0402, 0.171, 0.6713], ["Se", "4a", 0.091, 0.3084, 0.0701], ["Se", "4a", 0.1225, 0.3463, 0.427], ["Se", "4a", 0.1291, 0.0753, 0.3299], ["Se", "4a", 0.2063, 0.2005, 0.0109], ["Se", "4a", 0.3021, 0.4624, 0.0239], ["Se", "4a", 0.3104, 0.4042, 0.2477], ["Se", "4a", 0.3349, 0.2446, 0.4818], ["Se", "4a", 0.3718, 0.1534, 0.2936], ["Se", "4a", 0.3966, 0.3143, 0.8261], ["Se", "4a", 0.4023, 0.0913, 0.0114]]}}, "measured": ["Measured at an unlisted temperature: a = 14.944 Å, b = 12.916 Å, c = 9.945 Å and β = 100.48° (Do and Kanatzidis, Journal of Alloys and Compounds 381, 41, 2004; COD 1536467). The relaxed volume is 3.1% larger. In the measured cell, the relaxed fractional coordinates put every atom within 0.15 Å of its measured place."], "notes_on_the_results": {"notes": ["Relaxed K₃Nb₂AsSe₁₁: space group Cc, 34 atoms in the primitive cell, 28.61 Å³ per atom, 4.26 g/cm³", "Neighbours: K1 has 11 Se at 3.36 to 4.12 Å [1 more Se at 4.41 Å]. K2 has 10 Se at 3.43 to 4.06 Å and 1 As at 3.99 Å [1 more Se at 4.19 Å]. K3 has 10 Se at 3.29 to 4.14 Å and 1 As at 3.54 Å [2 more Se at 4.52 to 4.58 Å]. Nb1 and Nb2 have 7 Se at 2.35 to 2.92 Å [distorted NbSe₇ pentagonal bipyramid]. As has 3 Se (1 at 2.37, 1 at 2.38 and 1 at 2.44 Å) and 2 K at 3.54 and 3.99 Å. Se1 and Se4 have 1 Nb at 2.35 to 2.36 Å and 4 K at 3.29 to 3.66 Å. Se2 has 1 Se at 2.40 Å, 1 Nb at 2.58 Å (Se–Se–Nb 63°) and 3 K (1 at 3.45, 1 at 3.57 and 1 at 4.06 Å). Se3 has 1 As at 2.38 Å, 1 Nb at 2.65 Å (As–Se–Nb 104°) and 2 K at 3.43 and 3.54 Å. Se5 has 1 Se at 2.40 Å, 2 Nb at 2.62 and 2.92 Å and 4 K at 3.57 to 4.07 Å. Se6 and Se8 have 1 Se at 2.36 to 2.37 Å, 1 Nb at 2.59 to 2.62 Å (Se–Se–Nb 63 to 64°) and 2 K at 3.32 to 3.55 Å. Se7 and Se9 have 1 Se at 2.36 to 2.37 Å, 2 Nb at 2.60 to 2.86 Å and 2 K at 3.52 to 3.90 Å. Se10 and Se11 have 1 As at 2.37 to 2.44 Å, 1 Nb at 2.63 to 2.69 Å (As–Se–Nb 90 to 93°) and 3 K at 3.67 to 4.14 Å. The shortest Nb–Nb distance is 3.69 Å.", "Formation energy: −0.785 eV per atom, from bcc K (space group Im-3m), bcc Nb (space group Im-3m), grey As (space group R-3m) and trigonal Se (space group P3_121).", "Magnetism: no moments survive from a start with parallel spins.", "Band gap (MS2): 1.49 eV, indirect, from a point near k = (0, 0.66, 0) to a point near k = (0.87, 0.07, −0.53). The least direct gap is 1.54 eV, at a point near k = (0.69, 0.06, 0.41). Here k is in the reciprocal axes of the conventional cell."]}, "run_times": {"this_calculation": ["The learned potential PET-MAD, first guess at the structure, which DFT may not use (34 atoms): 11 s on 4 vCPUs (AMD EPYC).", "VASP, MS2 single point, 2 runs (34 atoms): 8.2 min (9 k-points, spin-polarised, light settings) and 11 min (24 k-points) on 16 vCPUs (AMD EPYC).", "The learned potential PET-OMat, finite-difference Hessian to precondition DFT's relaxation (34 atoms): 16 s on 4 vCPUs (AMD EPYC).", "VASP, MS2 relaxation (34 atoms, 9 k-points, 5 steps): 20 min on 16 vCPUs (AMD EPYC).", "VASP, MS2 single point with band energies (34 atoms, 12 k-points, bands at 140 k-points): 65 min on 16 vCPUs (AMD EPYC).", "Together these used 28 vCPU-hours."]}}